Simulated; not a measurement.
{"formula": "CsCuSc2S4", "space_group": "Cmcm", "property": "Bader charges", "method": {"name": "r²SCAN, with Bader's analysis of the density", "program": "our DFT code", "known_error": "In our tests on over 100 crystals, our DFT code's and VASP's mean charges of an element differed by 0.01 e in the median, and by about 0.3 e at most, in perchlorates, where our DFT code's match a calculation with all the electrons."}, "notes": ["Sites are numbered by element in the order of the structure's list, and are given only where an element's atoms differ by 0.05 e or more.", "A Bader charge is not an oxidation state: in a salt it's usually smaller, and in an alloy it also counts how the atoms share the space.", "Our own script averages the atoms' charges, and gives any maximum of the density on a bond between two like atoms of a non-metal or metalloid to those atoms.", "The remaining notes are on the crystal's structure and ground state.", "r²SCAN puts Cu's and Ag's filled d levels too high, so such a compound's gap is typically 0.6 to 1.1 eV too narrow, and can close."], "values": {"mean_charges_e": {"Cs": 0.78, "Cu": 0.48, "Sc": 1.88, "S": -1.25}, "charges_of_unlike_sites_e": {"S1": -1.39, "S2": -1.17, "S3": -1.23}, "mean_basin_volumes_Å3": {"Cs": 30.6, "Cu": 12.5, "Sc": 10.8, "S": 27.6}}, "structure": {"cell": {"a": 3.836, "b": 13.662, "c": 13.352}, "sites": [["Cs", "4c", 0, 0.1087, 0.25], ["Cu", "4c", 0, 0.8296, 0.25], ["Sc", "8f", 0, 0.3675, 0.0632], ["S", "4a", 0, 0, 0], ["S", "4c", 0, 0.4184, 0.25], ["S", "8f", 0, 0.2509, 0.5995]], "relaxed_in": "r²SCAN", "starting_structure": "a calculated one, made by putting other elements into a structure from the Materials Project or the Crystallography Open Database and relaxing it with the learned potential PET-OMat"}, "ground_state": {"method": "r²SCAN", "program": "our DFT code", "energy_above_hull_meV_per_atom": 66, "magnetic_order": "none"}, "run_times": {"this_property": ["Our DFT code, r²SCAN single point with Bader charges (16 atoms, 180 k-points): 7 s on 16 vCPUs (AMD EPYC)."]}}